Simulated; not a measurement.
{"formula": "Gd4N2SeS2", "space_group": "C2/m", "property": "refractive index and optical absorption", "method": {"name": "r²SCAN by independent particles, moved to HSE06's gap, without excitons, local fields, phonons or spin–orbit coupling", "program": "dft", "known_error": "We have no test on magnets, and in our tests on 54 other crystals with direct gaps over 1.2 eV, it missed the refractive index measured below the gap by 3% on average."}, "notes": ["In a magnet one shift for all transitions is crude, and those within an ion's own shell, which colour many such crystals, are missing. r²SCAN misplaces the f levels of Gd, so the transitions from or to them are unreliable.", "The onsets share the error of HSE06's gap. In our tests on 150 semiconductors to which it gave 1 to 4 eV, HSE06 missed the measured gap by 0.3 eV on average, and was up to about 1 eV too narrow in ionic ones.", "Coordinates of k are in the reciprocal axes of the conventional cell.", "The remaining notes are on the crystal's structure and ground state.", "The gap in r²SCAN is typically 20 to 30% too narrow, by our tests.", "r²SCAN can choose the wrong magnetic order, or give one to a crystal that really has none."], "caution": "The crystal's structure or ground state is in some doubt; see the notes after the results.", "values": {"refractive_index_at_long_wavelengths": 2.48, "electronic_permittivity": 6.13, "refractive_index_at_589_nm": 2.64, "refractive_index_at_589_nm_by_polarisation": {"at 63° from a": 2.6, "at 24° from c": 2.65, "along b": 2.67}, "birefringence_at_long_wavelengths": 0.043, "birefringence_at_589_nm": 0.065, "abbe_number": null, "onset_of_direct_absorption_at_1_per_μm_eV": 3.09, "onset_above_band_gap_eV": 0.94, "onset_of_direct_absorption_at_10_per_μm_eV": 3.42, "direct_absorption_at_589_nm_per_μm": 0, "efficiency_of_an_ideal_solar_cell_0.5_μm_thick_by_direct_absorption_percent": 6.1}, "structure": {"cell": {"a": 13.138, "b": 3.902, "c": 10.177, "beta": 128.86}, "sites": [["Gd", "4i", 0.2448, 0, 0.3564], ["Gd", "4i", 0.4375, 0, 0.1527], ["N", "4i", 0.3546, 0, 0.6372], ["Se", "2a", 0, 0, 0], ["S", "4i", 0.171, 0, 0.7791]], "relaxed_in": "r²SCAN", "starting_structure": "a calculated one, made by putting other elements into a structure from the Materials Project or the Crystallography Open Database and relaxing it with the learned potential PET-OMat"}, "ground_state": {"method": "r²SCAN", "program": "dft", "energy_above_hull_meV_per_atom": 25, "magnetic_order": "antiferromagnetic"}, "notes_on_the_results": {"notes": ["Every transition is moved up by 0.55 eV, which makes the least direct gap 2.22 eV, as in HSE06. The band gap in HSE06 is 2.15 eV, and without phonons nothing is absorbed between the two.", "The transition across r²SCAN's least direct gap, at the zone-boundary point k = (1, 0, −0.5), is weak: its Kane energy 2|p|²/m is 0.11 eV, as a mean over polarisations. The first transition at that point whose mean Kane energy is 1 eV or more lies 1.43 eV higher.", "Direct absorption that is under 1 per μm, but can still matter in a thick piece, begins at the least direct gap of 2.22 eV.", "Some polarisation reaches 1 per μm at 3.06 eV, and at 3.28 eV all of them do, a spread of 0.22 eV. The first polarisation lies at 20° from c and the last at 60° from c, 80° apart.", "Up to 9 eV, the mean ε₂, smoothed by 0.1 eV, has peaks of 8.5 at 5.5 eV and 7.1 at 8.0 eV.", "The mean index rises by 0.1447 from 656 to 486 nm, for an Abbe number of 11.3, which doesn't count, since the crystal absorbs at or near those wavelengths.", "Sunlight (AM1.5G) offers 11.6 mA/cm² above the band gap of 2.15 eV, of which a film 500 nm thick on a mirror, with no reflection at its front, absorbs 3.6 by direct transitions. With only the radiative loss of a perfect absorber with that gap, a film's efficiency would be 6.1%.", "The remaining notes are on the crystal's structure and ground state.", "In rougher runs, whose k-points may differ, another magnetic order lies only 2.7 meV per Gd above the one that is given, and has a gap in r²SCAN that is about 0.4 eV narrower."]}, "run_times": {"this_property": ["HSE06 single point with band energies (9 atoms, 40 k-points, bands at 3 k-points, spin-polarised): 49 s on 16 vCPUs (Intel Xeon).", "r²SCAN single point with independent-particle optics (9 atoms, 180 k-points, 90-point k-mesh for the optics, 142 bands, k·p interpolation between the k-points, spin-polarised): 85 s on 16 vCPUs (Intel Xeon).", "r²SCAN single point with independent-particle optics (9 atoms, 180 k-points, 1 k-point for the optics, 64 empty bands, spin-polarised): 53 s on 16 vCPUs (Intel Xeon).", "Together these used 50 vCPU-minutes."]}}